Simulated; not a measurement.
{"formula": "Ag2MgGeS4", "space_group": "I-4", "property": "quasiparticle band gap", "method": {"name": "G₀W₀ from r²SCAN with the DFT code's correction for the incomplete basis, without phonons or spin–orbit coupling, but for the values that name the coupling", "program": "The DFT code, with the basis correction from", "known_error": "In our tests on 29 compounds of Ag, G₀W₀ from r²SCAN with the basis correction and the self-energy's diagonal alone missed 16 measured band gaps by 0.2 eV on average (by 7% in the median) and by 0.4 at worst, and was too wide in 4 and too narrow in 12. It lay from 0.27 eV below to 0.70 eV above the 13 measured optical gaps, which excitons can lower, and differed from them by 9% in the median. Spin–orbit coupling was included in those tests."}, "notes": ["For the gap with spin–orbit coupling, each band edge is moved as the coupling moves it in r²SCAN.", "Excitons absorb light below this gap: by some tens of meV in a covalent semiconductor, by up to several tenths of an eV in an oxide, and by 1 to 4 eV where molecular ions or separate groups, such as NO₂⁻ or VO₄³⁻, hold them."], "values": {"band_gap_eV": 2.84, "gap_type": "direct", "valence_top_at": "Γ", "conduction_bottom_at": "Γ", "least_direct_gap_eV": 2.84, "numerical_error_eV": 0.25, "quasiparticle_weight_at_valence_top": 0.76, "quasiparticle_weight_at_conduction_bottom": 0.8, "gap_between_the_same_states_in_r²SCAN_eV": 1.74, "gap_between_the_same_states_with_bare_exchange_eV": 8.9, "band_gap_with_spin_orbit_eV": 2.83, "least_direct_gap_with_spin_orbit_eV": 2.83}, "structure": {"cell": {"a": 5.754, "c": 10.812}, "sites": [["Ag", "2a", 0, 0, 0], ["Ag", "2c", 0, 0.5, 0.25], ["Mg", "2b", 0, 0, 0.5], ["Ge", "2d", 0, 0.5, 0.75], ["S", "8g", 0.217, 0.2689, 0.6314]], "relaxed_in": "r²SCAN", "starting_structure": "a calculated one, made by putting other elements into a structure from the Materials Project or the Crystallography Open Database and relaxing it with the learned potential PET-OMat"}, "ground_state": {"method": "r²SCAN", "program": "dft", "energy_above_hull_meV_per_atom": 3, "band_gap_eV": 1.74, "magnetic_order": "none"}, "notes_on_the_results": {"notes": ["On 32 k-points, with the screening and the empty bands cut off at 100 eV, G₀W₀'s gap is an unconverged 2.49 eV between the final edge states. Extrapolating the mesh, from 16 and 32 points, changes that by +0.05 eV. The DFT code's own correction for the incomplete basis, taken from two further runs on that finer mesh, one without it and one with it and with the program's own choice of bands and screening cutoff, changes it by +0.31 eV. The numerical error is about ±0.25 eV, mostly from the basis. The basis's share of that error isn't measured for this crystal, but is taken as 40% of the correction, and at least 0.25 eV.", "The compact d levels of Ag converge very slowly with the basis in GW, so where they form a band edge, the gap rests on the DFT code's correction for that basis, and may be off by a few tenths of an eV.", "Spin–orbit coupling changes r²SCAN's gap by under 0.02 eV.", "As is usual, this G₀W₀ takes only the self-energy's diagonal, and linearises the quasiparticle equation. The weights Z are from the runs without the basis correction.", "The DFT code gives the quasiparticle levels and their correction for the basis, and our own scripts extrapolate them in k-points and interpolate them onto a denser mesh of k-points."]}, "run_times": {"this_property": ["G₀W₀@r²SCAN quasiparticle energies with their ground state, 2 runs (8 atoms, 449 bands, 100 eV screening cutoff): 19 s (16 k-points) and 37 s (32 k-points) on 4 vCPUs (AMD EPYC).", "r²SCAN single point with band energies, 2 runs (8 atoms, 4×4×4 k-mesh): 7 s (bands at 6 k-points) and 9 s (bands at 1 k-point) on 4 vCPUs (AMD EPYC).", "G₀W₀@r²SCAN quasiparticle energies without the basis correction, with their ground state (8 atoms, 32 k-points, 449 bands, 100 eV screening cutoff): 38 s on 4 vCPUs (Intel Xeon).", "G₀W₀@r²SCAN quasiparticle energies with the basis correction, with their ground state (8 atoms, 32 k-points, 275 bands, 101 eV screening cutoff): 42 s on 4 vCPUs (Intel Xeon).", "r²SCAN+SOC single point with band energies (8 atoms, 4×4×4 k-mesh, with a search for the band edges over many further k-points): 8 s on 16 vCPUs (AMD EPYC).", "Together these used 12 vCPU-minutes."]}}